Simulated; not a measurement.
{"formula": "KSrTaSe4", "space_group": "P2_1/m", "property": "orbital make-up of the electronic states", "method": {"name": "r²SCAN+rVV10, with Löwdin's projections of the states", "program": "our DFT code", "known_error": "In our tests on 61 crystals, our DFT code and VASP agreed within 0.05 eV on a centre and 1 point on a share nine times in ten, but another choice of orbitals often changes a share by 10 to 60% of itself, and typically moves a centre by 0.1 eV, or by 0.3 for an early metal's d and 0.7 for a metal's p."}, "notes": ["Our DFT code projects the states on free atoms' orbitals, made orthogonal by Löwdin's method, and our own script averages over energy, so counts and shares are approximate.", "A shell's centre is the mean energy of the middle 80% of its filled states, over all its element's atoms, and its marks are the means around their 10% and 90% points. Its count includes its share of the bonds, so a formally empty shell has one too.", "Energies are from the valence-band top, and states are counted down to −17 eV. A shell may have gaps between its marks, so its centre is a mean and needn't be a level. Weight in a distant band can pull a mark far out, and the centre too.", "The shares of the highest filled and the lowest empty state are means over any states that are degenerate with them. Those within 0.3 eV can differ, since a flatter band nearby can outweigh that state.", "The rest of the states lies in shells that aren't named, such as most elements' outer s, or in no orbital, as between the atoms. Most metals' empty p shells aren't projected on, so their neighbours' counts and shares take in part of that weight.", "The empty d shell of Sr is projected on for the shares, and not for the counts.", "The d shell of Sr is wide enough to take in part of the neighbours' states, so its weight in the filled states can be too high.", "These states are calculated without spin–orbit coupling, which would split Se 4p and Ta 5d.", "The remaining notes are on the crystal's structure and ground state.", "The gap in r²SCAN+rVV10 is typically 20 to 30% too narrow, by our tests."], "values": {"filled_shells": {"K 3p": {"electrons_per_atom": 6.0, "centre_eV": -13.16, "lower_mark_eV": -13.2, "upper_mark_eV": -13.0}, "Ta 5d": {"electrons_per_atom": 3.7, "centre_eV": null, "lower_mark_eV": null, "upper_mark_eV": -1.5}, "Se 4p": {"electrons_per_atom": 4.8, "centre_eV": -1.73, "lower_mark_eV": -3.0, "upper_mark_eV": -0.5}}, "shares_within_0.3_eV_of_the_valence_band_top_percent": {"Se 4p": 94, "Sr 4d": 3, "Ta 5d": 1, "the rest": 2}, "shares_within_0.3_eV_of_the_conduction_band_bottom_percent": {"Ta 5d": 62, "Se 4p": 19, "Sr 4d": 9, "the rest": 10}, "shares_of_the_highest_filled_state_percent": {"Se 4p": 96, "Sr 4d": 1, "Ta 5d": 1, "the rest": 2}, "shares_of_the_lowest_empty_state_percent": {"Ta 5d": 67, "Se 4p": 16, "Sr 4d": 8, "the rest": 9}}, "structure": {"cell": {"a": 7.147, "b": 7.132, "c": 8.957, "beta": 107.76}, "sites": [["K", "2e", 0.2288, 0.25, 0.4326], ["Sr", "2e", 0.271, 0.25, 0.9487], ["Ta", "2e", 0.7132, 0.25, 0.8068], ["Se", "2e", 0.9033, 0.25, 0.077], ["Se", "2e", 0.9153, 0.25, 0.6382], ["Se", "4f", 0.4917, 0.5106, 0.757]], "relaxed_in": "r²SCAN+rVV10", "starting_structure": "a calculated one from the Alexandria database"}, "ground_state": {"method": "r²SCAN+rVV10", "program": "our DFT code", "energy_above_hull_meV_per_atom": 0, "magnetic_order": "none"}, "notes_on_the_results": {"notes": ["Part of Ta 5d lies far down, among the s bands, which pull its lower mark down to −7.5 eV, and can pull its centre too, which comes out at −2.36 eV, so neither is given as a value.", "The highest energy at which K 3p holds most of the states is −13.07 eV, and the next band begins 0.50 eV above that."]}, "run_times": {"this_property": ["Our DFT code, r²SCAN+rVV10 single point with density of states, 2 runs (14 atoms, 48 k-points, 448-point k-mesh for the density of states): 29 to 66 s each on 16 vCPUs.", "Of these, the runs added for the analysis of the shells (methods run: r²SCAN+rVV10) used 18 vCPU-minutes.", "Of these, the runs added for the analysis of the band edges (methods run: r²SCAN+rVV10) used 7.7 vCPU-minutes.", "A calculation may also rest on runs that weren't added for it."]}}